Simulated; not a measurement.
{"material": "amorphous Hf₅₉Al₃₆Zr₅ oxide", "nominal_atomic_percent": {"Al": 12.77, "Hf": 20.92, "O": 64.54, "Zr": 1.77}, "how_its_cells_were_made": "The learned potential PET-MAD-S 1.6 cooled 6 melts of about 99 atoms (starting temperature 4000 to 4400 K) at 89 to 98 K/ps, with its pressure corrected to DFT's, to 45% of their starting temperature, and then to 300 K in a few ps. VASP, in r²SCAN+rVV10 without spin, then relaxed each glass's atoms and volume at 0 K. Springs kept the hot anions from pairing. So fast a quench leaves more disorder than a real glass has, and the composition may really crystallise or unmix.", "cell": "Number 4 of 6. One cell's values scatter about the glass's.", "atoms_in_the_cell": {"Al": 12, "Hf": 20, "O": 62, "Zr": 2}, "structure": {"method": "A learned potential's quench, last relaxed in r²SCAN+rVV10 by our DFT code.", "cubic_cell_side_angstrom": 10.415, "positions_angstrom": {"Al": [[1.11, 7.07, 0.81], [7.21, 8.76, 6.67], [7.77, 1.11, 6.31], [6.57, 10.17, 2.71], [3.6, 4.75, 3.95], [8.07, 2.35, 1.34], [0.7, 0.08, 8.21], [9.16, 1.88, 9.23], [6.46, 3.59, 9.79], [3.3, 5.93, 9.29], [2.18, 9.79, 6.28], [8.33, 3.12, 4.1]], "Hf": [[3.45, 2.95, 1.11], [6.28, 7.0, 9.4], [6.43, 5.09, 2.08], [1.53, 7.21, 4.23], [0.89, 0.94, 0.89], [2.0, 2.36, 5.73], [6.76, 10.32, 9.43], [3.09, 10.21, 3.44], [1.64, 3.44, 8.86], [5.35, 2.09, 3.91], [8.37, 8.14, 2.12], [0.72, 6.99, 7.62], [9.14, 5.45, 9.99], [4.26, 7.58, 2.05], [0.64, 4.07, 2.52], [8.89, 6.41, 4.73], [9.42, 8.78, 9.74], [9.32, 4.02, 7.09], [9.82, 10.17, 4.45], [3.43, 9.79, 9.86]], "O": [[2.77, 7.33, 10.28], [7.35, 1.98, 9.96], [5.25, 0.08, 3.82], [0.62, 1.66, 8.97], [7.81, 4.13, 0.79], [4.88, 0.74, 9.25], [5.37, 3.61, 0.89], [7.1, 5.16, 9.09], [0.96, 9.78, 10.02], [3.67, 8.23, 4.01], [8.77, 1.62, 4.86], [9.46, 1.53, 0.63], [6.21, 1.92, 5.73], [0.2, 6.64, 5.78], [6.74, 1.47, 2.24], [9.38, 5.84, 7.9], [9.21, 3.13, 2.62], [8.03, 7.06, 0.24], [2.89, 5.88, 5.05], [1.08, 2.98, 4.18], [8.28, 9.95, 3.12], [3.68, 1.72, 2.73], [0.27, 5.71, 3.55], [9.76, 3.67, 9.2], [1.33, 2.98, 0.82], [3.52, 9.44, 1.57], [2.86, 1.19, 0.19], [3.22, 0.63, 5.44], [2.47, 7.98, 6.6], [1.07, 0.4, 2.79], [4.87, 5.78, 3.24], [3.91, 3.29, 4.9], [4.61, 6.47, 8.17], [7.59, 7.21, 5.88], [1.95, 5.5, 8.23], [6.68, 3.66, 3.55], [7.52, 8.39, 8.46], [5.57, 3.2, 8.31], [0.8, 0.64, 6.36], [0.1, 8.86, 7.78], [8.65, 4.42, 5.25], [2.77, 4.31, 2.47], [5.45, 8.6, 6.38], [0.14, 7.05, 9.6], [7.87, 6.28, 2.91], [6.62, 0.25, 7.45], [8.43, 9.84, 5.93], [2.56, 10.1, 8.02], [6.17, 8.48, 2.29], [5.37, 6.34, 0.72], [8.99, 0.14, 8.83], [8.48, 2.27, 7.5], [2.14, 7.13, 2.29], [7.89, 9.56, 0.55], [0.27, 5.43, 0.93], [3.21, 4.28, 9.93], [2.97, 2.55, 7.61], [0.77, 3.56, 6.89], [1.41, 9.27, 4.69], [9.68, 8.13, 3.88], [10.18, 8.27, 1.26], [5.28, 8.8, 9.84]], "Zr": [[4.23, 7.19, 6.18], [4.89, 1.72, 7.43]]}}, "density": {"method": "The volume that VASP's r²SCAN+rVV10 gave after the learned potential's quench.", "known_error": "It was 4% from the measured density (root mean square) in 45 oxide glasses and dense films.", "g_per_cm3": 7.45}, "thermal_conductivity": {"method": "Calculated by the harmonic theory of Allen and Feldman, in r²SCAN+rVV10 without spin, by our plane-wave PAW DFT code. That relaxed the cell's atoms again at its volume, to 0.003 eV/Å, and found its force constants by perturbation theory, at 500 eV and Γ. They were interpolated to 4×4×4 wavevectors, with the long-ranged forces of the Born charges. A mode's diffusivity sums its couplings to the others by the heat flux, and we gave that sum's delta function a Gaussian's standard deviation of 1.3 meV, which is four spacings of the lower half of the modes. The modes have Bose–Einstein statistics, and the structure is frozen at every temperature. Anharmonicity, the long free paths of sound waves, any electrons' heat and a film's interfaces are left out.", "known_error": "It usually reads low, and it failed its check on films. For about 55 bulk oxide glasses at room temperature, it gave a median 0.8 of the measured value, and 0.65 to 1.1 for eight in ten. About a quarter of those were measured as diffusivities, which we multiplied by our own heat capacities. For 19 oxide and nitride films the median was 0.8 too, but that range was 0.5 to 1.6, and it predicted the changes between one laboratory's films no better than assuming none. In–Zn and In–Ga–Zn oxides read 0.45 to 0.75, and no oxide of Hf or Zr could be checked. Other temperatures are nearly unchecked, and the cold values can be much lower still, as Si₃N₄'s was at 100 K.", "at_300_k_w_per_m_k": 0.844, "along_x_y_and_z_at_300_k_w_per_m_k": [0.81, 0.855, 0.867], "by_temperature_w_per_m_k": {"100 K": 0.366, "150 K": 0.532, "200 K": 0.666, "250 K": 0.768, "300 K": 0.844, "400 K": 0.943, "500 K": 0.999, "600 K": 1.03}}, "dielectric_response": {"method": "Perturbation theory in r²SCAN+rVV10 by our DFT code, on a shifted 2×2×2 mesh, with the ions' part from the harmonic modes at Γ. One soft mode can dominate that part in a cell.", "known_error": "These weren't themselves checked against measurements. In 356 oxide cells both constants were a median 2% above those of a method in VASP, whose static constant erred by about 25% against measured oxides. That one was 1.6 to 1.8 times too high for five of nine films with much La or Zr, and only 0.4 to 0.6 of the four highest measured constants, those of Nb₂O₅, SrTa₂O₆, LaLuO₃ and a bismuth borate.", "electronic_dielectric_constant": 3.93, "static_dielectric_constant": 17.2, "mean_born_charges_e": {"Al": 3.06, "Hf": 4.88, "O": -2.32, "Zr": 4.72}}, "run_times": ["r²SCAN+rVV10 relaxation, perturbation theory with a field and Allen–Feldman sums in our DFT code (96 atoms): 560 s on 16 vCPUs (AMD EPYC)."]}